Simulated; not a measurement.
{"material": "amorphous Ta₆₁Al₁₉Nb₁₂Si₈ oxide", "family": "optical oxide films and glasses", "design": {"base": "Ta", "second": "Si", "second_percent": 8, "third": "Nb", "third_percent": 12, "fourth": "Al", "fourth_percent": 19}, "nominal_atomic_percent": {"Al": 5.81, "Nb": 3.67, "O": 69.42, "Si": 2.45, "Ta": 18.65}, "method": "One cell of this glass, which learned potentials quenched from the melt and DFT then relaxed. One cell's values scatter about the glass's. Springs kept the hot anions from pairing. So fast a quench leaves more disorder than a real glass has, and the composition may really crystallise or unmix. VASP then calculated the cells in r²SCAN+rVV10 at one k-point, without spin. A cell counts as relaxed if no force is over 0.15 eV/Å. A learned potential proposes how the ions follow a strain or a field, and directions in which it slides are pinned. That can leave one cell's modulus a fifth too high. The moduli are Voigt's averages, an upper bound. Neighbours are counted within 1.32 times the cation's usual distance to its three nearest anions, and their means are over the cations. The mean bond length averages each kind of bond's median. The formation energy is from the elements' crystals and molecules, whose runs had their own cutoff and k-meshes, with no correction. The electrons' responses are plain r²SCAN's. The spectrum is of independent electrons on a finer mesh, with the empty bands raised by HSE06's shift. Tauc's line is fitted where α is 30,000 to 200,000 per cm, and no gap is given where it ends well below the cells' lowest transitions. The index is at 633 nm, from ε∞ in a finite field, with that spectrum's dispersion.", "check_against_measurements": {"summary": "Against measurements on dense films and bulk glasses of oxides and oxynitrides, this method's mean error, and its root-mean-square error in a change, were: density 1% low and 5% (45 cases); Young's modulus 18% low and 21% (29 cases); index 1% high and 3% (34 cases); dielectric constant κ 3% low and 37% (76 cases); Tauc gap 13% low and 23% (31 cases, and 1 with no value). Over amorphous materials of all sorts, they were 1% high and 2% for 50 bond lengths, and 1% high and 13% for 53 coordination numbers. No formation energy or thermal conductivity was compared.", "properties": {"density": {"bar": "met", "least_change_taken_as_resolved": "12%"}, "Young's modulus": {"bar": "missed, with an error in a change of 21% (23% among films), against a bar of 11% and 64% for predicting no change", "least_change_taken_as_resolved": "26%"}, "refractive index": {"bar": "missed, with an error in a change of 4.1% among films, against a bar of 3.5% and 19% for predicting no change", "least_change_taken_as_resolved": "7%"}, "dielectric constant κ": {"bar": "missed, with an error in a change of 37% (45% among films), against a bar of 15% and 90% for predicting no change", "least_change_taken_as_resolved": "57%"}, "Tauc gap": {"bar": "missed, with an error in a change of 23%, against a bar of 9% and 39% for predicting no change", "least_change_taken_as_resolved": "26%"}, "mean bond length": {"bar": "missed, with an error in a change of 2.7% among films, against a bar of 2% and 22% for predicting no change", "least_change_taken_as_resolved": "4%"}, "mean coordination number": {"bar": "missed, with an error in a change of 13% (15% among films), against a bar of 10% and 69% for predicting no change", "least_change_taken_as_resolved": "17%"}}}, "atoms_in_the_cell": {"Al": 5, "Nb": 4, "O": 69, "Si": 2, "Ta": 19}, "density_g_per_cm3": 6.343, "youngs_modulus_gpa": 94.358, "mean_coordination": 5.4, "mean_bond_length_angstrom": 1.92, "formation_energy_ev_per_atom": -3.002, "static_dielectric_constant": 14.347, "refractive_index": 2.019, "tauc_gap_ev": 4.472, "bulk_modulus_gpa": 66.521, "shear_modulus_gpa": 37.337, "electronic_dielectric_constant": 3.916, "hse06_gap_between_levels_at_gamma_ev": 4.541, "failures": [], "structure_from_the_learned_potential": {"cubic_cell_side_angstrom": 11.25, "positions_angstrom": {"Al": [[9.585, 8.685, 4.179], [5.761, 7.533, 0.796], [0.992, 5.406, 5.68], [7.155, 6.571, 6.545], [11.045, 8.231, 10.171]], "Nb": [[2.543, 7.87, 4.463], [0.99, 5.231, 0.815], [1.068, 1.993, 6.088], [4.218, 0.428, 4.584]], "O": [[4.325, 7.334, 4.072], [2.511, 10.135, 11.166], [6.141, 7.397, 2.524], [8.47, 5.441, 6.088], [6.817, 3.236, 11.062], [0.59, 3.456, 1.718], [6.55, 9.304, 6.169], [7.32, 4.707, 3.706], [10.643, 4.779, 4.502], [0.982, 6.574, 4.186], [4.389, 2.846, 1.257], [2.463, 5.589, 1.618], [5.548, 5.992, 7.141], [10.746, 9.374, 3.13], [6.916, 1.177, 1.711], [1.019, 4.357, 10.33], [5.211, 0.355, 6.515], [9.008, 10.349, 1.452], [4.713, 0.322, 0.245], [3.804, 4.405, 10.458], [5.989, 6.061, 11.12], [2.171, 8.517, 2.683], [2.465, 11.095, 8.626], [6.478, 9.062, 8.783], [4.638, 3.19, 6.793], [0.686, 8.91, 8.728], [0.03, 0.362, 1.834], [6.62, 7.097, 4.934], [9.42, 2.049, 0.997], [11.161, 6.018, 6.911], [4.055, 2.19, 9.256], [7.09, 8.51, 0.224], [7.972, 2.846, 5.946], [0.468, 1.822, 4.218], [1.646, 3.775, 5.765], [4.605, 4.788, 4.768], [3.625, 9.104, 7.493], [10.344, 6.666, 9.593], [9.482, 9.139, 9.885], [9.202, 1.871, 9.518], [0.093, 9.217, 0.542], [9.14, 4.181, 8.297], [9.367, 2.857, 3.405], [8.306, 0.436, 7.12], [1.565, 2.435, 8.003], [10.828, 5.946, 1.942], [2.158, 1.806, 10.71], [1.723, 8.942, 5.701], [0.669, 0.03, 6.738], [9.559, 7.005, 3.98], [6.892, 2.346, 8.371], [7.5, 0.073, 10.575], [7.908, 9.135, 3.764], [5.023, 11.237, 8.915], [10.461, 2.33, 6.684], [5.133, 5.031, 2.038], [2.659, 6.293, 5.89], [4.177, 9.639, 4.668], [4.058, 7.975, 0.598], [3.541, 0.248, 2.8], [6.371, 10.887, 4.393], [8.703, 0.321, 4.073], [5.963, 9.875, 2.303], [8.209, 7.171, 7.817], [2.803, 1.116, 5.546], [2.929, 4.742, 8.11], [1.246, 7.201, 11.088], [9.465, 9.424, 5.779], [5.186, 1.816, 3.823]], "Si": [[10.649, 10.114, 1.716], [10.776, 6.112, 3.539]], "Ta": [[5.301, 4.381, 0.237], [5.247, 1.803, 7.849], [7.595, 10.859, 2.631], [7.733, 9.514, 10.129], [4.041, 5.062, 6.614], [5.262, 9.88, 7.574], [9.664, 5.982, 8.018], [5.712, 5.746, 3.624], [5.888, 8.804, 4.034], [8.105, 1.831, 11.036], [3.274, 0.42, 10.238], [10.874, 2.107, 2.533], [8.065, 10.619, 5.636], [8.708, 4.058, 4.756], [2.309, 8.495, 0.786], [1.613, 9.875, 7.475], [4.918, 1.258, 1.88], [8.866, 2.368, 7.669], [2.349, 3.411, 9.397]]}}, "structure_relaxed_by_dft": {"cubic_cell_side_angstrom": 11.015, "positions_angstrom": {"Al": [[9.379, 8.326, 4.095], [5.69, 6.887, 0.628], [0.935, 5.328, 5.457], [6.949, 6.313, 6.381], [10.873, 8.034, 9.918]], "Nb": [[2.502, 7.843, 4.337], [1.221, 5.126, 0.623], [1.034, 1.964, 5.83], [4.221, 0.434, 4.701]], "O": [[4.228, 7.152, 3.873], [2.457, 9.801, 10.952], [6.081, 7.298, 2.408], [8.343, 5.248, 5.931], [6.567, 3.14, 10.864], [0.865, 3.364, 1.556], [6.384, 9.016, 6.204], [7.174, 4.425, 3.628], [10.532, 4.637, 4.322], [0.874, 6.591, 4.02], [4.235, 3.119, 1.557], [2.37, 6.166, 1.661], [5.341, 5.728, 6.856], [10.517, 9.158, 3.129], [6.79, 1.357, 2.018], [0.583, 4.319, 9.925], [5.272, 0.383, 6.618], [8.779, 9.931, 1.315], [4.534, 0.627, 0.433], [2.938, 4.437, 10.788], [5.431, 5.72, 10.2], [2.187, 8.587, 2.635], [2.347, 0.1, 8.439], [6.401, 9.111, 8.985], [4.528, 3.006, 6.665], [0.669, 8.803, 8.496], [0.03, 0.271, 1.659], [6.504, 6.847, 4.754], [9.281, 2.088, 0.825], [10.929, 5.859, 6.773], [4.232, 2.759, 9.374], [7.189, 7.7, 0.15], [7.612, 2.688, 5.906], [0.631, 1.772, 3.971], [1.843, 3.764, 5.592], [4.436, 4.627, 4.446], [3.547, 9.018, 7.513], [10.023, 6.558, 9.433], [9.345, 9.064, 9.694], [9.304, 1.617, 9.186], [0.131, 8.796, 0.57], [8.919, 4.014, 8.239], [9.277, 2.707, 3.258], [8.306, 0.341, 7.04], [1.234, 2.484, 7.775], [10.719, 5.678, 1.703], [2.031, 1.809, 10.444], [1.675, 8.932, 5.587], [0.397, 0.21, 6.585], [9.225, 6.713, 3.59], [6.95, 2.21, 8.458], [7.293, 0.172, 10.629], [7.747, 8.934, 3.766], [4.775, 0.176, 8.953], [10.114, 2.653, 6.08], [5.37, 5.255, 1.522], [2.561, 6.243, 5.718], [4.085, 9.407, 4.618], [4.177, 7.805, 0.45], [3.499, 0.382, 2.942], [6.243, 10.649, 4.368], [8.617, 0.247, 4.105], [5.907, 9.748, 2.194], [7.92, 6.955, 7.674], [2.724, 0.952, 5.708], [2.883, 4.649, 8.012], [1.329, 6.949, 10.559], [9.305, 8.976, 5.737], [5.104, 1.911, 4.049]], "Si": [[10.451, 9.766, 1.661], [10.558, 5.922, 3.281]], "Ta": [[4.894, 4.132, 10.92], [5.208, 1.883, 7.959], [7.484, 10.726, 2.626], [7.711, 9.262, 10.389], [3.803, 4.832, 6.336], [5.227, 9.691, 7.641], [9.42, 5.814, 7.869], [5.669, 5.559, 3.42], [5.759, 8.567, 3.868], [8.0, 1.884, 10.548], [3.122, 0.328, 10.19], [10.757, 2.065, 2.272], [7.944, 10.231, 5.618], [8.603, 3.771, 4.716], [2.394, 8.015, 0.798], [1.522, 9.869, 7.302], [4.836, 1.502, 2.079], [8.809, 2.243, 7.436], [2.019, 3.39, 9.192]]}}, "run_times": ["melt and quench on the learned potential PET-MAD-S 1.6 (with VASP's single points, to correct its pressure), 6 runs (98 to 101 atoms): 5,911 to 6,876 s each on 4 vCPUs (Intel Xeon).", "r²SCAN+rVV10 relaxation in VASP, 6 runs (98 to 101 atoms): 405 to 1,958 s each on 16 vCPUs (AMD EPYC, Intel Xeon).", "r²SCAN response to a field in VASP, 4 runs (98 to 101 atoms): 1,965 to 2,345 s each on 16 vCPUs (AMD EPYC, Intel Xeon).", "r²SCAN+rVV10 force constants in VASP, 4 runs (98 to 101 atoms): 580 to 1,110 s each on 16 vCPUs (AMD EPYC, Intel Xeon).", "r²SCAN+rVV10 elastic constants in VASP, 6 runs (98 to 101 atoms): 863 to 1,711 s each on 16 vCPUs (AMD EPYC, Intel Xeon).", "HSE06 levels in VASP, 4 runs (98 to 101 atoms): 237 to 411 s each on 16 vCPUs (AMD EPYC).", "r²SCAN optical spectrum in VASP, 4 runs (98 to 101 atoms): 553 to 1,627 s each on 16 vCPUs (AMD EPYC, Intel Xeon)."]}